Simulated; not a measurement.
{"material": "amorphous Sn₀.₉Si₀.₁O₂ on InGaAs₂", "family": "amorphous insulators on silicon, germanium and other cubic channels", "design": {"channel": "InGaAs2", "host": "Sn", "guest": "Si", "share": 0.1, "nitrogen": 0}, "what": "band alignment of amorphous Sn₀.₉Si₀.₁O₂ and InGaAs₂(001), as the mean of 10 stacks", "method": "A stack is periodic, with two abrupt interfaces on InGaAs₂(001), and has no native oxide, interlayer, hydrogen or fixed charge. Both of the channel's faces end in Ga and In. The insulator has just enough extra anions to take the electrons of the faces' cut bonds. The channel is an unstrained, ordered cell of eight atoms, and not a random alloy. The insulator was melted and quenched between the faces by the learned potential PET-MAD, with every mass set to 25 u, under restraints that keep the channel whole, its back bonds free of anions, the anions apart and the film unpolarised. Then r²SCAN relaxed it for up to about eight steps at one k-point, with the channel's inner planes held, and lined up the two sides by the potentials at their atoms. The insulator's edges are medians over 6 cells of the glass alone, which PET-MAD quenched and r²SCAN relaxed. They are from PBE0 with 1/ε∞ of exact exchange, in one snapshot of PET-MAD's zero-point and 300 K vibrations. The channel's edges are HSE06's at r²SCAN's lattice, with the valence edge raised as spin–orbit coupling raises r²SCAN's. The code is our DFT code, but for the channel's lattice and spin–orbit shift and the glass's ε∞, which are VASP's. The optical permittivity is from r²SCAN in VASP.", "check_against_measurements": {"summary": "This method failed its check, against internal photoemission from one group on 12 channels and photoemission from seven groups on silicon. Between channels, a change in the insulator's conduction edge over the channel's valence edge was 0.68 eV off (root mean square), where 0.5 was allowed and predicting no change gives 0.70. A change of insulator was 0.69 eV off for electrons, against 0.64, and 0.87 for holes, against 0.92. Without silica, both were about twice as far off as predicting no change. Against internal photoemission, the conduction edges of insulators other than silica lay 0.5 eV too low on silicon, on average, and 0.5 eV too high on germanium. Barriers for holes were 0.7 eV too high on average, and Al₂O₃'s and HfO₂'s on silicon 0.9 to 2.3 eV too high. Nine of the alloy channels weren't compared, SiGe among them. The channel's gap, which the barrier for electrons subtracts, is unchecked, as are the density, the permittivity and the bonds.", "properties": {}}, "caveats": ["The potential feels no long-range field, and it sets where the ions near the interface end up, and so the interface's dipole. Melting eight pairs again in r²SCAN moved their mean barriers by up to 0.7 eV, and the standard errors leave that out.", "A stack has a gap if r²SCAN gives it over 0.3 eV at its one k-point. The others are averaged in, and the mean is unsound if they are the majority.", "By our own rule, a cell is partly crystallised if its cations' strongest Bragg peak is over half a perfect crystal's. Glassy ones have 0.15 to 0.4 of it, and some lie between.", "The hybrid's gaps of these glasses can miss those of real films by about 2 eV either way. Silica's is 9.9 eV against a measured 8.9 (Afanas'ev and Stesmans, 2000)."], "percent_of_stacks_with_a_gap": 10.0, "channel_gap_ev": 0.52, "values": {"electron_barrier_ev": null, "hole_barrier_ev": null, "insulator_gap_ev": 3.471, "density_g_cm3": 5.418, "optical_permittivity": 3.654}, "standard_errors_of_sampling": {"electron_barrier_ev": 0.054, "hole_barrier_ev": 0.094, "insulator_gap_ev": 0.079, "density_g_cm3": 0.061, "optical_permittivity": 0.023}, "standard_deviation_between_stacks_ev": 0.16, "with_the_glass_edges_from": {"r2scan": {"electron_barrier_ev": null, "hole_barrier_ev": null}, "hse06": {"electron_barrier_ev": null, "hole_barrier_ev": null}, "dielectric_dependent_pbe0_at_rest": {"electron_barrier_ev": null, "hole_barrier_ev": null}}, "partly_crystallised_but_counted_with_the_rest": {"stacks": "0 of 10", "cells_of_the_glass": "0 of 6"}, "definitions": "The barrier for holes is the channel's valence edge less the insulator's, and that for electrons is the insulator's conduction edge less the channel's. By our own rule, the glass's valence edge passes over one filled level for every 20 anions, which in oxides usually puts it 0.2 to 0.7 eV under the highest, and with nitrogen can put it further. Its conduction edge passes over up to as many empty levels that are spread over fewer than ten atoms.", "notes_on_the_results": {"why_null": "Most of this design's stacks have no gap, so charge can cross their interfaces and pin the line-up. The mean barriers are left null, as are those of each stack with no gap."}, "run_times": ["r²SCAN and HSE06 on the channel's crystal in our DFT code (8 atoms): 279 s on 16 vCPUs (AMD EPYC).", "melt, quench and vibrations of the glass with PET-MAD, 6 runs (111 atoms): 1,186 to 2,713 s each on 4 vCPUs (AMD EPYC, Intel Xeon).", "r²SCAN relaxation of the glass in our DFT code, 6 runs (111 atoms): 157 to 743 s each on 16 vCPUs (AMD EPYC, Intel Xeon).", "levels of the glass in our DFT code, once with HSE06 and twice with dielectric-dependent PBE0, 6 runs (111 atoms): 330 to 728 s each on 16 vCPUs (AMD EPYC, Intel Xeon).", "melt and quench of the insulator on the channel with PET-MAD, 10 runs (250 atoms): 795 to 1,594 s each on 16 vCPUs (AMD EPYC, Intel Xeon).", "r²SCAN relaxation of the stack in our DFT code, 10 runs (250 atoms): 312 to 698 s each on 16 vCPUs (AMD EPYC, Intel Xeon)."]}